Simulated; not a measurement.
{"formula": "Ba8Sb3AsI4", "space_group": "R-3m", "property": "Bader charges", "method": {"name": "r²SCAN+rVV10, with Bader's analysis of the density", "program": "our DFT code", "known_error": "In our tests on over 100 crystals, our DFT code's and VASP's mean charges of an element differed by 0.01 e in the median, and by about 0.3 e at most, in perchlorates, where our DFT code's match a calculation with all the electrons."}, "notes": ["A Bader charge is not an oxidation state: in a salt it's usually smaller, and in an alloy it also counts how the atoms share the space.", "Our own script averages the atoms' charges, and gives any maximum of the density on a bond between two like atoms of a non-metal or metalloid to those atoms.", "The values leave out spin–orbit coupling.", "The remaining notes are on the crystal's structure and ground state.", "Without spin–orbit coupling, a narrow gap in r²SCAN+rVV10 of a compound of Sb, Te, Hg or Tl can be too wide as well as too narrow.", "With spin–orbit coupling a gap in r²SCAN+rVV10 is usually too narrow, so it needn't be nearer the real one than the gap without."], "structure": {"cell": {"a": 9.982, "c": 24.613}, "sites": [["Ba", "6c", 0, 0, 0.2397], ["Ba", "18h", 0.162, 0.838, 0.5713], ["Sb", "9d", 0.5, 0, 0.5], ["As", "3b", 0, 0, 0.5], ["I", "3a", 0, 0, 0], ["I", "9e", 0.5, 0, 0]], "relaxed_in": "r²SCAN+rVV10", "starting_structure": "a calculated one from the Alexandria database"}, "values": {"mean_charges_e": {"Ba": 1.35, "Sb": -1.84, "As": -1.9, "I": -0.84}, "mean_basin_volumes_Å3": {"Ba": 31.3, "Sb": 58.9, "As": 50.8, "I": 57.6}}, "ground_state": {"method": "r²SCAN+rVV10", "program": "our DFT code", "energy_above_hull_meV_per_atom": 5, "magnetic_order": "none"}, "run_times": {"this_property": ["Our DFT code, r²SCAN+rVV10 single point with Bader charges (16 atoms, 4×4×4 k-mesh): 66 s on 4 vCPUs (Intel Xeon)."]}}